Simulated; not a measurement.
{"material": "amorphous Ge₃₃Se₅₄Te₁₃", "family": "selector and phase-change alloys", "design": {"base": "Se", "second": "Ge", "second_percent": 33, "third": "Te", "third_percent": 13, "fourth": null, "fourth_percent": 0}, "nominal_atomic_percent": {"Ge": 33.0, "Se": 54.0, "Te": 13.0}, "method": "One cell of this glass, which learned potentials quenched from the melt and DFT then relaxed. One cell's values scatter about the glass's. The melts were cooled under a load, which was chosen to bring six trial glasses near their measured densities. So fast a quench leaves more disorder than a real glass has, and the composition may really crystallise or unmix. VASP then calculated the cells in r²SCAN+rVV10 at one k-point, without spin. A cell counts as relaxed if no force is over 0.15 eV/Å. A learned potential proposes how the ions follow a strain or a field, and directions in which it slides are pinned. That can leave one cell's modulus a fifth too high. The moduli are Voigt's averages, an upper bound. Neighbours are counted within 0.4 Å of the sum of their covalent radii but not across four-membered rings, and their means are over the atoms. The mean bond length averages each kind of bond's median. The formation energy is from the elements' crystals and molecules, whose runs had their own cutoff and k-meshes, with no correction. The electrons' responses are plain r²SCAN's. The spectrum is of independent electrons on a finer mesh, with the empty bands raised by HSE06's shift. Tauc's line is fitted where α is 100,000 to 400,000 per cm. The index is at 1550 nm, from that spectrum alone. The index leaves out the defects' absorption, below the Tauc gap or under 0.25 eV in r²SCAN. A nearly gapless cell's index can be a fifth from the others'.", "check_against_measurements": {"summary": "Against measurements on chalcogenide films and glasses, this method's mean error, and its root-mean-square error in a change, were: density 3% low and 4% (32 cases, and 1 with no value); Young's modulus 14% low and 20% (32 cases); index 7% high and 11% (18 cases); dielectric constant κ 4% high and 24% (8 cases, and 2 with no value); Tauc gap 22% low and 29% (27 cases). Over amorphous materials of all sorts, they were 1% high and 2% for 50 bond lengths, and 1% high and 13% for 53 coordination numbers. Between like materials the Tauc gap did no better than predicting no change. There were too few cases to judge dielectric constant κ. No formation energy or thermal conductivity was compared.", "properties": {"density": {"bar": "met", "least_change_taken_as_resolved": "10%"}, "Young's modulus": {"bar": "missed, with an error in a change of 20%, against a bar of 13% and 44% for predicting no change", "least_change_taken_as_resolved": "22%"}, "refractive index": {"bar": "missed, with an error in a change of 11%, against a bar of 3.5% and 22% for predicting no change", "least_change_taken_as_resolved": "13%"}, "mean bond length": {"bar": "missed, with an error in a change of 2.7% among films, against a bar of 2% and 22% for predicting no change", "least_change_taken_as_resolved": "4%"}, "mean coordination number": {"bar": "missed, with an error in a change of 13% (15% among films), against a bar of 10% and 69% for predicting no change", "least_change_taken_as_resolved": "17%"}}, "failed": {"Tauc gap, between like materials": "an error in a change of 29%, against a bar of 9% and 24% for predicting no change"}}, "atoms_in_the_cell": {"Ge": 33, "Se": 54, "Te": 13}, "density_g_per_cm3": 4.356, "youngs_modulus_gpa": 15.86, "mean_coordination": 2.68, "mean_bond_length_angstrom": 2.437, "formation_energy_ev_per_atom": -0.147, "bulk_modulus_gpa": 11.825, "shear_modulus_gpa": 6.213, "failures": [], "structure_from_the_learned_potential": {"cubic_cell_side_angstrom": 14.473, "positions_angstrom": {"Ge": [[3.389, 5.109, 0.942], [2.82, 2.683, 10.016], [6.627, 8.483, 7.822], [1.577, 13.853, 10.901], [1.379, 8.239, 9.744], [10.641, 0.568, 3.898], [11.107, 0.017, 0.012], [3.446, 10.513, 11.934], [13.718, 3.649, 2.594], [6.346, 6.882, 1.806], [2.487, 8.009, 13.268], [10.736, 12.671, 6.525], [13.72, 11.361, 7.752], [7.498, 14.116, 5.053], [11.49, 6.88, 12.872], [12.298, 3.976, 5.27], [1.807, 10.746, 3.889], [6.384, 6.201, 4.834], [9.439, 8.173, 0.834], [13.232, 13.997, 9.878], [2.545, 2.333, 2.197], [12.401, 10.659, 4.499], [5.488, 2.705, 11.344], [9.668, 2.437, 11.038], [5.593, 11.672, 6.58], [0.732, 8.834, 6.195], [8.716, 13.819, 12.437], [13.738, 2.988, 8.437], [11.443, 3.589, 14.318], [7.394, 5.242, 9.197], [10.766, 4.969, 8.257], [2.663, 13.154, 2.118], [4.258, 13.996, 13.48]], "Se": [[1.47, 6.673, 11.533], [2.979, 10.014, 9.645], [4.794, 1.467, 9.443], [3.944, 0.527, 2.896], [8.233, 0.77, 3.153], [9.87, 2.809, 8.544], [5.625, 0.626, 6.229], [3.878, 12.912, 11.287], [1.985, 7.031, 0.875], [11.624, 13.628, 2.131], [9.127, 7.232, 13.157], [12.919, 12.963, 5.626], [3.781, 11.099, 2.615], [12.928, 2.009, 6.437], [4.764, 7.365, 3.49], [5.644, 6.837, 9.254], [1.634, 3.24, 8.062], [5.707, 1.417, 13.341], [1.607, 10.215, 13.427], [10.613, 5.48, 5.939], [10.084, 10.758, 5.375], [3.855, 4.441, 11.259], [4.755, 9.456, 6.705], [12.72, 1.551, 13.749], [8.407, 0.408, 10.368], [0.392, 1.608, 2.844], [9.107, 14.337, 6.815], [3.411, 4.336, 3.184], [1.721, 1.571, 11.77], [13.078, 5.247, 8.733], [3.964, 13.389, 6.251], [11.971, 4.735, 12.123], [5.469, 5.734, 14.371], [2.074, 13.864, 14.383], [7.375, 8.989, 1.568], [14.186, 5.124, 4.401], [8.894, 0.917, 14.221], [5.189, 4.678, 6.151], [12.855, 1.838, 10.338], [1.785, 11.009, 6.295], [11.416, 3.112, 3.178], [14.053, 13.08, 11.939], [5.703, 12.563, 0.223], [0.535, 12.564, 3.007], [9.411, 6.501, 9.464], [1.661, 7.16, 7.611], [13.69, 4.624, 0.468], [7.494, 4.038, 11.339], [6.944, 11.851, 4.653], [10.307, 6.349, 2.177], [2.595, 3.135, 14.418], [1.063, 8.471, 3.863], [12.885, 9.166, 6.594], [0.823, 13.859, 8.625]], "Te": [[6.468, 12.247, 8.944], [11.306, 12.298, 9.103], [8.156, 7.705, 5.914], [10.941, 12.529, 12.772], [7.918, 5.104, 2.908], [12.655, 7.418, 0.806], [13.969, 9.854, 10.422], [7.028, 11.781, 12.682], [11.295, 9.916, 0.967], [4.976, 8.592, 12.881], [11.575, 8.648, 10.93], [8.161, 10.127, 9.196], [7.341, 3.614, 7.16]]}}, "structure_relaxed_by_dft": {"cubic_cell_side_angstrom": 14.693, "positions_angstrom": {"Ge": [[3.552, 5.353, 0.952], [2.723, 2.928, 10.448], [6.408, 8.207, 8.055], [1.742, 14.32, 11.039], [1.097, 8.849, 10.102], [10.622, 14.122, 3.328], [11.262, 14.63, 14.254], [3.378, 10.913, 12.087], [13.923, 3.809, 2.677], [6.629, 7.068, 1.834], [2.568, 8.319, 13.459], [10.853, 12.868, 6.5], [13.408, 11.704, 8.298], [7.687, 13.822, 5.25], [11.424, 6.66, 12.793], [12.605, 4.148, 5.392], [1.977, 11.205, 4.115], [6.632, 6.222, 4.864], [9.693, 8.302, 0.601], [13.75, 14.065, 9.625], [2.687, 2.636, 2.347], [13.13, 11.372, 4.634], [5.502, 2.779, 11.646], [9.658, 2.257, 11.051], [5.717, 11.487, 7.093], [0.668, 9.337, 6.332], [8.719, 14.131, 12.344], [13.921, 3.113, 8.783], [11.541, 3.532, 0.033], [7.371, 5.039, 9.27], [10.853, 4.92, 8.417], [2.835, 13.668, 2.341], [4.428, 14.271, 13.802]], "Se": [[1.523, 7.077, 11.667], [2.756, 10.53, 9.835], [4.652, 1.668, 9.736], [4.098, 0.836, 3.118], [8.113, 14.182, 2.984], [9.986, 2.727, 8.581], [5.973, 0.193, 6.557], [4.024, 13.285, 11.594], [2.096, 7.245, 0.82], [11.236, 12.936, 1.187], [9.118, 7.06, 13.356], [13.166, 13.4, 6.214], [4.003, 11.662, 2.932], [13.353, 2.273, 6.634], [5.105, 7.58, 3.565], [5.436, 6.401, 9.291], [1.542, 3.83, 8.647], [5.851, 1.488, 13.606], [1.626, 10.522, 13.656], [10.83, 5.531, 6.119], [10.614, 11.662, 4.412], [3.919, 4.57, 11.738], [4.623, 9.37, 7.003], [12.967, 1.5, 14.497], [8.021, 0.458, 10.353], [0.585, 1.895, 3.086], [9.519, 0.114, 6.458], [3.487, 4.71, 3.236], [1.619, 1.706, 12.132], [13.076, 5.306, 9.125], [4.244, 13.286, 6.56], [11.896, 4.418, 12.357], [5.625, 6.007, 14.619], [2.275, 14.201, 0.082], [7.686, 9.161, 1.484], [14.316, 5.46, 4.362], [9.067, 0.953, 14.165], [5.417, 4.565, 6.011], [13.098, 1.659, 10.418], [1.69, 11.505, 6.495], [11.806, 3.023, 3.447], [14.625, 13.138, 11.857], [5.977, 12.936, 0.324], [0.684, 12.96, 3.125], [9.353, 6.366, 9.609], [1.224, 7.697, 7.988], [13.846, 4.544, 0.445], [7.584, 3.988, 11.463], [7.477, 11.46, 5.516], [10.896, 6.671, 1.945], [2.807, 3.301, 0.055], [1.363, 8.896, 4.077], [13.016, 9.585, 6.46], [1.42, 14.433, 8.756]], "Te": [[6.459, 11.916, 9.539], [10.744, 11.46, 8.618], [8.195, 7.707, 6.262], [11.182, 13.379, 11.965], [8.248, 5.353, 2.942], [12.834, 7.479, 0.294], [13.63, 10.07, 11.042], [7.387, 11.995, 13.144], [11.553, 10.071, 0.32], [5.017, 9.046, 12.913], [11.631, 8.274, 10.694], [7.809, 9.552, 9.781], [7.515, 3.516, 7.171]]}}, "run_times": ["melt and quench on a learned NEP in LAMMPS, and an anneal on PET-MAD-S 1.6, 6 runs (100 atoms): 756 to 1,386 s each on 4 vCPUs (AMD EPYC, Intel Xeon).", "r²SCAN+rVV10 relaxation in VASP, 6 runs (100 atoms): 608 to 5,313 s each on 16 vCPUs (AMD EPYC).", "r²SCAN response to a field in VASP, 4 runs (100 atoms): 1,232 to 4,756 s each on 16 vCPUs (AMD EPYC, Intel Xeon).", "r²SCAN+rVV10 force constants in VASP, 4 runs (100 atoms): 515 to 1,152 s each on 16 vCPUs (AMD EPYC).", "r²SCAN+rVV10 elastic constants in VASP, 6 runs (100 atoms): 994 to 1,449 s each on 16 vCPUs (AMD EPYC).", "HSE06 levels in VASP, 4 runs (100 atoms): 133 to 224 s each on 16 vCPUs (AMD EPYC, Intel Xeon).", "r²SCAN optical spectrum in VASP, 4 runs (100 atoms): 444 to 612 s each on 16 vCPUs (AMD EPYC)."]}